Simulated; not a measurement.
{"film": "RuAl", "face": "RuAl(110)", "precursor": "Ru(acac)2(CO)2", "co_reactants": ["AlCl3", "H2"], "abbreviations": {"Hacac": "acetylacetone (enol), C5H8O2", "acac": "acetylacetonate, C5H7O2"}, "about": "A calculated cycle of thermal atomic layer deposition (ALD), in growth on one face of the film itself, so it says nothing of nucleation on another material. Its values are calculated, and use a measurement only where they say so. The precursor and the process may never have been tried, and volatility wasn't calculated. * marks an adsorbed species, (g) a gas and (s) a solid. Formulas show which atoms are joined, and no multiple bonds.", "caveat": "In rev-vdW-DF2's tests of this slab with Cl, CO and an adatom, a finer k-mesh than the energies' moved an energy of adsorption by up to 0.007 eV (0.4%), a wider cell (where the site was the same) by 0.01 eV (0.6%), and more held layers by 0.05 eV (2.7%), where the percentages are of those energies' mean size. The clean slab has no moment in rev-vdW-DF2, but r²SCAN+rVV10 has a magnetic state that is 1 meV an atom lower, which isn't used.", "series": ["Thermal ALD on RuAl(110) with AlCl3 and then H2, in which the metal's precursor changes", "Thermal ALD on RuAl(110) from Ru(acac)2(CO)2, in which the co-reactant changes", "Thermal ALD from Ru(acac)2(CO)2 and AlCl3 and then H2, in which the film or its face changes"], "conditions": "Ru(acac)2(CO)2 at 10 Pa for 2 s, then AlCl3 at 100 Pa for 10 s, then H2 at 100 Pa for 10 s, each followed by 5 s in vacuum. Single AlCl3 units are in equilibrium with larger molecules, which are taken to land as such units with no barrier.", "method": {"slab": "The slab was cut from the crystal at rev-vdW-DF2's lattice (a = 2.993 Å), and is 6.3 Å thick, with its lowest 50% of atoms held and Al and Ru outermost. In rev-vdW-DF2 its surface energy is 42% above that of the lowest face that was tried, (100), at chemical potentials midway between those of the film's equilibria with its two neighbouring solids.", "dft": "Plane-wave PAW DFT in our DFT code. Each adsorbed fragment and each step was calculated alone on a slab about 11 to 14 Å wide. Learned potentials proposed poses and paths, and rev-vdW-DF2 gave the structures and the adsorbates' harmonic vibrations. r²SCAN+rVV10, optB88-vdW and RPBE are single points on those. optB88-vdW is close kin to rev-vdW-DF2, so their agreement shows little. RPBE has no dispersion, and can leave a molecule unbound on those structures, which acts as a false barrier to its landing, so its kinetics means little for bulky precursors. r²SCAN+rVV10 would make this slab a magnet, so for states with a moment it ran without spin, and rev-vdW-DF2's change with spin was added. ", "network": "The steps were listed by rule: the loss of each ligand, the scissions of small fragments, chosen transfers of H and of ligands, and the ways to volatile products. A step outside that list may be faster. A metal complex or silane that any of our cycles doses is taken only in the pose in which it lands, even where a step makes it on the face. Some have a form that is lower by 0.2 to about 2 eV, so such a step can be far too slow. A larger ligand breaks down only by the one or two routes that a rough search with the learned potential PET-MAD found easiest, and takes H in one order. That choice matters: for one Ru precursor, adding other cycles' carbon fragments cut the growth 7 to 600 times, and the precursor's own deposition thousands of times. The co-reactant by itself runs on all this cycle's steps, which depend on the precursor's ligands, so its own deposit, and whether growth counts as self-limited, can differ greatly between cycles on one face.", "rates": "Harmonic transition-state theory, on the adsorbates' own modes less a saddle's lowest, with those under 50 cm⁻¹ raised to that, and ideal gases with their full entropy. There's no tunnelling, and equivalent paths count once. Diffusion and a molecule's landing in its adsorbed state are assumed to have no barrier. An atom joins or leaves a solid, with no barrier, as a bare adatom. On a flat face a lone one usually lies well above the solid, so the last ligand may leave more easily at a real step or island. A metal atom can also do so with one of the face's O, as at a kink, and in a further run with one halogen. Either can give etching, which may or may not be real. Where DFT's layers of a compound film's own elements, or of Al or Zn, gather into islands, atoms also pass straight between those and the solids, which can speed etching as well as growth, though a step's values are a lone adatom's. Other atoms first have to leave theirs.", "simulation": "Our own mean-field rate equations, with 15 sites a nm² and nothing fitted to measurements, ran from the clean face for up to 100 cycles. Residues can go on building up for thousands, so even a growth that isn't marked as still changing may later fall, or stop. By-products never return, one with a metal, Si or B but no C or H leaves no faster than its vapour pressure in that functional allows (where it isn't also a reactant, and the calculated solids and 100 Pa of O2 can make it up; RPBE's is often many powers of ten above the others', and can give false etching), and the face keeps its structure. In a cycle, residues stay on top and block the face, and a solid that their chemical potentials favour is only noted. The precursor was also run by itself, on the steps that all its cycles on this face share, and once more with its metal's carbides, nitrides, oxides and phosphides free to grow and one atomic layer of the film within reach. Any carbon of its own can also become graphite, with no barrier, in a third such run, and in no other. In those three its own O, and its N except on a nitride, are crowded as its other fragments are. No other solid has a surface of its own, so the model can miss the growth of an oxide that ends a real window. The cycles ended sooner only where they repeated exactly, or were very slow to integrate. Any others are marked as still changing if their deposit varied by over 5% plus 0.005 atoms a nm² in the last 30, unless they swing. A swing's mean can depend on the time steps. The metal and each calculated compound of the film's two elements can grow, with no barrier to nucleation or to mixing, though a bare metal atom reaches a compound only through its pure solid, and one atomic layer of the earlier film can react in each cycle, or in the whole of a reactant's run by itself. Many windows rest on that depth. Bare foreign adatoms that are under 1e-20 a site name no solid, unless the face also holds islands of them, or bare carbon chains. A gas whose solids weren't calculated is assumed to have another halide's vapour pressure: RuCl3 takes RuI3's. In rev-vdW-DF2 at 300 °C, 37 pairs of one metal's like chlorides, bromides and iodides, of which at least one was under 100 Pa, differed by a mean 0.8 powers of ten (6% of the free energy of vaporisation), and Mo's and Rh's fluorides by up to 4.", "crowding": "A fragment's binding weakens as in DFT's layers of it, or of one with the same two or more atoms other than H, and steeply beyond the densest, which a small cell can make too sharp for a large ligand. Any other, and NH3, is raised by the layer's spreading pressure times its van der Waals footprint, and if it's volatile by at most its binding. Any attraction in DFT's layers is left out, unless single atoms gather into islands. A gas with a calculated vapour pressure counts as volatile above 1e-4 Pa, a sharp switch that can itself start or stop the growth. Only this cycle's own layers lend their curves, so another cycle on this face may crowd the same fragment differently. A molecule that may lie on top of the layer takes almost no room, so one that evaporates slowly can pile up past a layer. A metal complex's saddle is raised as its reactants are, and any other by the mean of its two sides. There are no hydrogen bonds between unlike species, so NH3 and H2O are hindered too much. In 5678 of our rev-vdW-DF2 calculations of a fragment or a saddle in a layer of another, made after this rule was chosen, the mean rise was 0.52 eV, and 0.80 eV by this rule, whose mean error was 0.50 eV (77% of the rises' mean size). 40% of those layers were of O, CO, Cl or F, and 75% on pure metals. A full layer can jam, since a step's products need their whole size in it, which can give a false lack of growth. Growth can be very sensitive to those sizes: making one residue 7% smaller cut one cycle's a hundredfold, and giving fragments that differ only in H their own sizes, in place of one, moved some onsets by over 200 K, in several functionals alike. The model also assumes that H crowds only H, that bare metal atoms crowd only each other, that a co-reactant's own O, N, halogen, Si, B, Al or Zn species crowd only each other (but for O beside a halide or oxide precursor), and that all the rest crowd each other. In DFT's layers those groups do crowd each other. The assumption stands in for a real layer's defects and for reactions on top of it, so the groups' amounts can add up to more than a real face holds. One further run has a single group. Where a layer was calculated in two cells, and its lone fragment binds more strongly in the wider one than in the narrower, that gain is left out, as is any smaller repulsion."}, "checks_against_measurements": ["This model missed our pass mark against published processes (70% of each outcome right, and temperatures within 50 K, better than guessing their median and 75% in order). So did an earlier version, whose cases guided its changes. It ran at its own doses, on flat faces, and is fitted to no case, but wasn't built blind to any. Growth counted, self-limited or not, at any temperature that the paper tried, unless one foreign solid stayed favoured. The figures are rev-vdW-DF2's. Its new cases are too few for a pass. Of 6 processes that grew the metal, it grew it in 3, but all of those are just old cases with one more dose. In 6 that grew an oxide or a nitride, it grew no metal, but nothing else either. For 7 precursors, its temperatures of decomposition were a mean 219 K from the published ones (42% of the absolute temperature; +162 K with its sign), or 120 K (23%; +40 K) if their carbon can become graphite, against 85 K for guessing their median. Many of the published ones are only upper bounds, and one is disputed. On the old cases, which are no test of the changes, it grew the metal in 19 of the 24 that did (RPBE in 4, and rev-vdW-DF2 in 2 if every adsorbate crowds every other), and wrongly in 3 of the 11 that didn't. It was off by 78 K (16%; +58 K) in 18 lowest reported temperatures of growth, against 47 K for guessing, and by 267 K (50%; +255 K) in 8 of decomposition, or 126 K (24%; +37 K) with graphite, against 86 K. Temperatures outside 50 to 650 °C count as those ends, and without graphite 9 of the 15 precursors didn't decompose below 650 °C. Most of the processes that grew the metal burn the ligands of Ru, Rh or Ir, and none confirms the model's growth from a chloride, or of a silicide or an aluminide.", "The model also missed our pass mark on published processes for Co, Cu, Ni, Pt, W and four nitrides, with no silicide or aluminide among them. They were listed beforehand, but the model was then changed after runs on closely related cycles, and a few weren't calculated. In rev-vdW-DF2 it grew the metal in 13 of 15 that did (7 if every adsorbate crowds every other, and 4 in RPBE), though two of those were only a Cu precursor's own decomposition. The count stayed at 13 until more of nitrogen's steps were added, which made it 14, but that came after these results had been seen, so the gain is no test. It grew the metal in just 2 of 12 more that had been set aside as poorer tests. It grew a conducting nitride in 2 of 10 that did, and only from 450 °C. Of 28 that gave an oxide, another nitride or nothing, it wrongly grew the conductor in 11 (4 with that crowding), and nothing in 14. With O₂ or O₃ as the only co-reactant, all 12 processes of Co, Cu, Ni and W really gave oxides, but it gave the metal in 7. It was off by a mean 122 K (23% of the absolute temperature; +89 K with its sign) in 11 lowest reported temperatures of growth, most of all on the nitrides, against 79 K for guessing their median. In 11 temperatures of decomposition, many only bounds and none on Cu or Ni, it was off by 264 K (51%; +264 K), or 135 K (26%; +84 K) with graphite, against 66 K. Those figures count as 650 °C the 2 that didn't grow below that, and the 7 that didn't decompose (1 with graphite).", "Against the tabulated enthalpies of 26 whole reactions of 12 precursors (halides, carbonyls and RuO₄), for each molecule of precursor, the mean absolute error was 1.57 eV (47% of the mean size) in rev-vdW-DF2, 1.59 (47%) in r²SCAN+rVV10, 1.94 (57%) in optB88-vdW and 1.76 (52%) in RPBE. Every one was too far uphill in every method, so the methods' spread doesn't show this error. VASP repeated three of them in all but RPBE, and was a further 0.05 to 0.36 eV uphill (2% to 13% of the error). In rev-vdW-DF2, 93 differences between them of over 0.3 eV (5.1 on average) were 15% off, and 95% had the right sign. So rev-vdW-DF2 missed our pass mark (0.5 eV and 15%). For 3 that burn two precursors' ligands, the mean absolute error was 5.53 eV (8.9% of the mean size) in rev-vdW-DF2, 4.46 (7.1%) in r²SCAN+rVV10, 5.67 (9.1%) in optB88-vdW and 4.88 (7.8%) in RPBE. So rev-vdW-DF2 missed our pass mark (the same).", "Against 15 barriers of small molecules on Ru, Rh, Ir and NiAl, derived from measurements (three are those of functionals that match molecular beams, one of them RPBE), the mean absolute error was 0.41 eV (46% of the mean size) in rev-vdW-DF2, 0.50 (55%) in r²SCAN+rVV10, 0.35 (39%) in optB88-vdW and 0.16 (18%) in RPBE. On average rev-vdW-DF2 put the 7 from the gas 0.56 eV (77%) too low, the 5 splittings on the surface 0.29 eV (31%) too low and the 3 recombinations 0.28 eV (22%) too high. In rev-vdW-DF2, 29 differences between them of over 0.2 eV (0.87 on average) were 58% off, and 86% had the right sign. So rev-vdW-DF2 missed our pass mark (0.2 eV and 25%, with differences under 50% off and 85% right in sign). RPBE met it. Trends between faces are barely tested. No measured case had a halogen, a precursor or a large ligand, or was on Mo or a silicide.", "Against 9 binding energies of H, O and small molecules on Ru, Rh and Ir, derived from measurements, the mean absolute error was 0.33 eV (29% of the mean size) in rev-vdW-DF2, 0.49 (43%) in r²SCAN+rVV10, 0.33 (29%) in optB88-vdW and 0.29 (25%) in RPBE. In rev-vdW-DF2, all of them were too strong. RPBE's error is mostly that of NH₃ and two alkanes, which it binds too weakly or not at all. In rev-vdW-DF2, 7 differences between them of over 0.2 eV (0.61 on average) were 25% off, and 100% had the right sign. So rev-vdW-DF2 missed our pass mark (0.2 eV and 25%, with differences under 50% off and 85% right in sign). Trends between faces are barely tested. No measured case had a halogen, a precursor or a large ligand, or was on Mo or a compound."], "this_network": {"fragments": 122, "steps": {"with a saddle": 158, "with no saddle on their lowest proposed path": 2, "with an estimated top": 4, "dropped, since a fragment of theirs falls apart by itself": 2}, "layers": 15}, "how_steps_are_given": "Each functional's list is the reaction energy and the barrier (electronic, in eV), and log10 of the rate constant per second at 200, 300 and 400 °C. All are for the bare face, and count from reactants that lie apart, so crowding changes them. A rate is the constant times each reactant's coverage, and a landing's is for one site at its dose's pressure. The bonds and the prefactor are rev-vdW-DF2's, and the prefactor goes with the electronic barrier at 300 °C. The lists of fastest steps rank only scissions, chosen transfers and desorption, and not additions or most other reverse steps, which may be faster.", "cycle": {"simulation": "rev-vdW-DF2's at 350 °C", "outcome": "self-limited growth, off the film's composition", "its last cycle's balance for each Ru atom, to two figures, without traces but with side reactions, which an endless supply of gas can make huge": "Ru(acac)2(CO)2(g) + 0.14 AlCl3(g) + 2.8 H2(g) → 0.13 RuAl(s) + 0.86 Ru(s) + 0.18 CH3CHCH2(g) + 0.96 C2H4(g) + 0.047 CO2(g) + 5.9 CO(g) + 3.5 CH4(g) + 0.43 HCl(g)", "route": "One closed route along that cycle's net flows, for one unit of Ru. Others run beside it, so its net reaction needn't be the balance. On balance this route takes up no AlCl3.", "net": {"reaction": "Ru(acac)2(CO)2(g) + 5 H2(g) → Ru(s) + 6 CO(g) + 6 CH4(g)", "electronic energy, and free energy at 200, 300 and 400 °C with each gas at 1 bar, in eV": {"rev-vdW-DF2": [2.1, -2.55, -3.54, -4.5], "r²SCAN+rVV10": [2.22, -2.43, -3.41, -4.37], "optB88-vdW": [2.01, -2.64, -3.63, -4.59], "RPBE": [-0.15, -4.8, -5.79, -6.75]}, "agreement": "The functionals agree on the sign at 300 °C, where they differ by up to 2.38 eV, or 58% of its mean size.", "by_other_methods": {"about": "Enthalpy at 298 K, partly from measurement. The gases and the solid's free atoms are in each method, in Gaussians, with rev-vdW-DF2's vibrations. The atoms condense by their elements' measured enthalpies of sublimation (CRC Handbook, 2000), and a compound forms from its elements in rev-vdW-DF2. It has no spin–orbit coupling, whose lowering of a heavy atom would put deposition further downhill. No rate or simulation uses it. Against the tabulated enthalpies of 12 reductions of gaseous halides and oxides by H₂, the mean absolute error was 0.46 eV (20% of the mean size) in ωB97M-V, 0.55 (23%) in ωB97M(2) and 0.35 (15%) in CCSD(T). So ωB97M-V missed our pass mark (0.5 eV and 15%). On the 26 reactions by which the slabs' methods were checked, the mean absolute error was 0.72 eV (21% of the mean size) in ωB97M-V, 0.85 (25%) in ωB97M(2) and 0.32 (9.4%) in CCSD(T). On the 3 that burn ligands, the mean absolute error was 1.68 eV (2.7% of the mean size) in ωB97M-V, 1.68 (2.7%) in ωB97M(2) and 0.32 (2.1%) in CCSD(T) (on the 1 that gave a value). No scored case had Rh or Ir.", "enthalpy_at_25_°C_eV": {"CCSD(T)": -0.41, "ωB97M-V": -0.53, "ωB97M(2)": 0.0}}}, "doses": [{"dose": "Ru(acac)2(CO)2", "sum": "Ru(acac)2(CO)2(g) → Ru(s) + 3/2 CCCC* + 6 CO(g) + 7 H2(g)", "steps": [{"step": "Ru(acac)2(CO)2(g) → Ru(acac)2(CO)2*", "rev-vdW-DF2": [-3.11, 0.0, 3.6, 3.6, 3.6], "r²SCAN+rVV10": [-3.69, 0.0, 3.6, 3.6, 3.6], "optB88-vdW": [-3.01, 0.0, 3.6, 3.6, 3.6], "RPBE": [0.2, 0.2, -6.9, -6.7, -6.5]}, {"step": "Ru(acac)2(CO)2* → Ru(CH3C(O)CHC(CH2)O)(acac)(CO)2* + H*", "rev-vdW-DF2": [-1.2, 0.06, 13.0, 13.1, 13.1], "r²SCAN+rVV10": [-1.36, 0.06, 13.0, 13.1, 13.1], "optB88-vdW": [-1.04, 0.09, 12.7, 12.8, 12.9], "RPBE": [-0.33, 0.11, 12.5, 12.6, 12.7], "bonds_at_the_saddle": "C–H 1.45 Å", "log10_prefactor": 13.6}, {"step": "Ru(CH3C(O)CHC(CH2)O)(acac)(CO)2* → Ru(acac)(CO)2* + CH3C(O)CHC(CH2)O*", "rev-vdW-DF2": [-0.6, 0.62, 8.2, 9.3, 10.2], "r²SCAN+rVV10": [-0.4, 0.71, 7.1, 8.5, 9.4], "optB88-vdW": [-0.58, 0.51, 9.3, 10.3, 11.0], "RPBE": [-1.09, 0.0, 13.0, 13.1, 13.1], "bonds_at_the_saddle": "Ru–O 2.67 Å", "log10_prefactor": 14.7}, {"step": "Ru(acac)(CO)2* → Ru(acac)(CO)* + CO*", "rev-vdW-DF2": [-0.36, 0.54, 6.6, 7.5, 8.2], "r²SCAN+rVV10": [-0.49, 0.24, 9.7, 10.1, 10.4], "optB88-vdW": [-0.29, 0.59, 6.1, 7.1, 7.8], "RPBE": [-0.17, 0.91, 2.6, 4.3, 5.4], "bonds_at_the_saddle": "Ru–O 2.69 Å", "log10_prefactor": 12.3}, {"step": "Ru(acac)(CO)* → Ru(acac)* + CO*", "rev-vdW-DF2": [-0.03, 0.52, 7.8, 8.9, 9.6], "r²SCAN+rVV10": [0.06, 0.59, 7.1, 8.2, 9.1], "optB88-vdW": [-0.08, 0.5, 8.0, 9.0, 9.7], "RPBE": [-0.27, 0.4, 9.1, 9.9, 10.5], "bonds_at_the_saddle": "Ru–C 2.95 Å", "log10_prefactor": 13.4}, {"step": "Ru(acac)* → Ru(CH3C(O)CHC(CH2)O)* + H*", "rev-vdW-DF2": [-0.5, 0.27, 11.1, 11.3, 11.5], "r²SCAN+rVV10": [-0.69, 0.17, 12.1, 12.1, 12.2], "optB88-vdW": [-0.34, 0.36, 10.1, 10.5, 10.8], "RPBE": [-0.29, 0.46, 9.0, 9.6, 10.0], "bonds_at_the_saddle": "C–H 1.44 Å", "log10_prefactor": 13.6}, {"step": "Ru(CH3C(O)CHC(CH2)O)* → Ru* + CH3C(O)CHC(CH2)O*", "rev-vdW-DF2": [0.28, 0.7, 5.6, 6.9, 7.9], "r²SCAN+rVV10": [0.34, 0.7, 5.5, 6.9, 7.8], "optB88-vdW": [0.21, 0.61, 6.5, 7.7, 8.5], "RPBE": [0.36, 0.79, 4.6, 6.1, 7.2], "bonds_at_the_saddle": "Ru–O 2.33 Å", "log10_prefactor": 13.1}, {"step": "CH3C(O)CHC(CH2)O* → CH2C(O)CHC(CH2)O* + H*", "times": "2", "rev-vdW-DF2": [-0.16, 0.41, 9.8, 10.3, 10.7], "r²SCAN+rVV10": [-0.25, 0.29, 11.1, 11.4, 11.6], "optB88-vdW": [-0.07, 0.53, 8.6, 9.3, 9.8], "RPBE": [0.04, 0.47, 9.2, 9.8, 10.2], "bonds_at_the_saddle": "C–H 1.42 Å", "log10_prefactor": 13.9}, {"step": "CH2C(O)CHC(CH2)O* → CH2C(O)CHC(CH)O* + H*", "times": "2", "rev-vdW-DF2": [-0.18, 0.29, 11.3, 11.6, 11.8], "r²SCAN+rVV10": [-0.35, 0.21, 12.2, 12.4, 12.5], "optB88-vdW": [-0.13, 0.35, 10.6, 11.1, 11.4], "RPBE": [-0.26, 0.22, 12.1, 12.3, 12.4], "bonds_at_the_saddle": "C–H 1.61 Å", "log10_prefactor": 14.2}, {"step": "CH2C(O)CHC(CH)O* → CH2CCHC(CH)O* + O*", "times": "2", "rev-vdW-DF2": [-0.4, 0.85, 4.6, 6.1, 7.1], "r²SCAN+rVV10": [-0.44, 0.8, 5.2, 6.5, 7.5], "optB88-vdW": [-0.42, 0.88, 4.3, 5.8, 6.9], "RPBE": [-0.23, 0.94, 3.6, 5.2, 6.4], "bonds_at_the_saddle": "C–O 1.91 Å", "log10_prefactor": 13.5}, {"step": "CH2CCHC(CH)O* → CH2CCHCO* + CH*", "times": "2", "rev-vdW-DF2": [-0.32, 0.49, 8.3, 9.2, 9.8], "r²SCAN+rVV10": [-0.53, 0.4, 9.3, 10.0, 10.5], "optB88-vdW": [-0.2, 0.56, 7.6, 8.6, 9.3], "RPBE": [-0.36, 0.5, 8.3, 9.1, 9.8], "bonds_at_the_saddle": "C–C 1.99 Å", "log10_prefactor": 13.5}, {"step": "CH2CCHCO* → CHCCHCO* + H*", "times": "2", "rev-vdW-DF2": [-0.62, 0.08, 13.0, 13.0, 13.1], "r²SCAN+rVV10": [-0.71, 0.07, 13.0, 13.1, 13.1], "optB88-vdW": [-0.58, 0.12, 12.5, 12.6, 12.7], "RPBE": [-0.58, 0.1, 12.7, 12.8, 12.9], "bonds_at_the_saddle": "C–H 1.47 Å", "log10_prefactor": 13.7}, {"step": "CHCCHCO* → CHCCH* + CO*", "times": "2", "rev-vdW-DF2": [-0.19, 0.71, 6.3, 7.6, 8.5], "r²SCAN+rVV10": [-0.2, 0.75, 5.9, 7.3, 8.2], "optB88-vdW": [-0.2, 0.71, 6.3, 7.6, 8.5], "RPBE": [-0.5, 0.47, 8.9, 9.7, 10.3], "bonds_at_the_saddle": "C–C 1.81 Å", "log10_prefactor": 13.9}, {"step": "CHCCH* → CHCC* + H*", "times": "2", "rev-vdW-DF2": [-0.28, 0.6, 8.1, 9.0, 9.7], "r²SCAN+rVV10": [-0.42, 0.56, 8.5, 9.4, 10.0], "optB88-vdW": [-0.26, 0.63, 7.8, 8.8, 9.5], "RPBE": [-0.22, 0.66, 7.4, 8.5, 9.3], "bonds_at_the_saddle": "C–H 1.53 Å", "log10_prefactor": 14.3}, {"step": "CHCC* → CCC* + H*", "times": "2", "rev-vdW-DF2": [0.17, 0.91, 4.9, 6.4, 7.4], "r²SCAN+rVV10": [0.06, 0.89, 5.1, 6.6, 7.6], "optB88-vdW": [0.23, 0.98, 4.1, 5.7, 6.9], "RPBE": [0.24, 0.98, 4.1, 5.8, 6.9], "bonds_at_the_saddle": "C–H 1.55 Å", "log10_prefactor": 14.4}, {"step": "CCC* → C2* + C*", "times": "1/2", "rev-vdW-DF2": [-0.3, 1.0, 2.8, 4.6, 5.9], "r²SCAN+rVV10": [-0.37, 1.02, 2.6, 4.4, 5.7], "optB88-vdW": [-0.32, 1.0, 2.7, 4.6, 5.9], "RPBE": [-0.2, 1.02, 2.6, 4.4, 5.7], "bonds_at_the_saddle": "C–C 1.98 Å", "log10_prefactor": 13.4}, {"step": "C2* → 2 C*", "times": "1/2", "rev-vdW-DF2": [-0.73, 1.11, 1.5, 3.5, 4.9], "r²SCAN+rVV10": [-0.88, 1.13, 1.3, 3.4, 4.8], "optB88-vdW": [-0.63, 1.2, 0.5, 2.7, 4.2], "RPBE": [-0.8, 1.32, -0.7, 1.7, 3.4], "bonds_at_the_saddle": "C–C 1.94 Å", "log10_prefactor": 13.3}, {"step": "CH* → C* + H*", "times": "2", "rev-vdW-DF2": [-0.02, 0.95, 4.3, 5.9, 7.0], "r²SCAN+rVV10": [-0.11, 0.96, 4.2, 5.8, 6.9], "optB88-vdW": [0.02, 1.0, 3.8, 5.5, 6.6], "RPBE": [0.03, 1.01, 3.7, 5.4, 6.6], "bonds_at_the_saddle": "C–H 1.61 Å", "log10_prefactor": 14.3}, {"step": "CCC* + C* → CCCC*", "times": "3/2", "rev-vdW-DF2": [0.07, 1.35, -1.5, 1.0, 2.8], "r²SCAN+rVV10": [0.18, 1.47, -2.8, 0.0, 1.9], "optB88-vdW": [0.06, 1.36, -1.6, 0.9, 2.7], "RPBE": [0.12, 1.35, -1.5, 1.0, 2.8], "bonds_at_the_saddle": "C–C 1.96 Å", "log10_prefactor": 12.9}, {"step": "C* + O* → CO*", "times": "2", "rev-vdW-DF2": [0.01, 1.74, -5.5, -2.3, 0.0], "r²SCAN+rVV10": [0.24, 1.99, -8.2, -4.5, -1.9], "optB88-vdW": [-0.01, 1.74, -5.5, -2.3, 0.0], "RPBE": [-0.45, 1.68, -4.8, -1.7, 0.5], "bonds_at_the_saddle": "C–O 1.71 Å", "log10_prefactor": 13.0}, {"step": "CO* → CO(g)", "times": "6", "rev-vdW-DF2": [2.26, 2.26, -7.7, -3.7, -0.9], "r²SCAN+rVV10": [2.42, 2.42, -9.4, -5.1, -2.1], "optB88-vdW": [2.2, 2.2, -7.1, -3.2, -0.5], "RPBE": [1.9, 1.9, -3.9, -0.5, 1.8], "log10_prefactor": 16.2}, {"step": "2 H* → H2*, with no saddle by assumption", "times": "7", "note": "Many starts of H2* fell apart as they relaxed on the learned potential PET-MAD, so the simulation lets it split and rejoin with no saddle, beside any path that has one. DFT didn't test that.", "reaction_energy_eV": {"rev-vdW-DF2": 0.52, "r²SCAN+rVV10": 0.66, "optB88-vdW": 0.5, "RPBE": 0.49}}, {"step": "H2* → H2(g)", "times": "7", "rev-vdW-DF2": [0.78, 0.78, 6.4, 7.8, 8.7], "r²SCAN+rVV10": [0.94, 0.94, 4.7, 6.4, 7.5], "optB88-vdW": [0.69, 0.69, 7.4, 8.6, 9.4], "RPBE": [0.56, 0.56, 8.7, 9.7, 10.4], "log10_prefactor": 14.7}, {"step": "Ru* → Ru(s)", "reaction_energy_eV": {"rev-vdW-DF2": -1.53, "r²SCAN+rVV10": -1.58, "optB88-vdW": -1.46, "RPBE": -1.42}}]}, {"dose": "H2", "sum": "3/2 CCCC* + 12 H2(g) → 6 CH4(g)", "steps": [{"step": "CCCC* → CCC* + C*", "times": "3/2", "rev-vdW-DF2": [-0.07, 1.28, 0.2, 2.5, 4.1], "r²SCAN+rVV10": [-0.18, 1.29, 0.1, 2.4, 4.1], "optB88-vdW": [-0.06, 1.31, -0.1, 2.2, 3.9], "RPBE": [-0.12, 1.23, 0.7, 2.9, 4.5], "bonds_at_the_saddle": "C–C 1.96 Å", "log10_prefactor": 13.7}, {"step": "CCC* → C2* + C*", "times": "3/2", "values": "as above"}, {"step": "H2(g) → H2*", "times": "12", "rev-vdW-DF2": [-0.78, 0.0, 5.8, 5.7, 5.7], "r²SCAN+rVV10": [-0.94, 0.0, 5.8, 5.7, 5.7], "optB88-vdW": [-0.69, 0.0, 5.8, 5.7, 5.7], "RPBE": [-0.56, 0.0, 5.8, 5.7, 5.7]}, {"step": "H2* → 2 H*, with no saddle by assumption", "times": "12", "note": "Many starts of H2* fell apart as they relaxed on the learned potential PET-MAD, so the simulation lets it split and rejoin with no saddle, beside any path that has one. DFT didn't test that.", "reaction_energy_eV": {"rev-vdW-DF2": -0.52, "r²SCAN+rVV10": -0.66, "optB88-vdW": -0.5, "RPBE": -0.49}}, {"step": "C2* + H* → CHC*", "times": "3/2", "rev-vdW-DF2": [-0.3, 0.9, 4.0, 5.7, 6.9], "r²SCAN+rVV10": [-0.21, 0.99, 3.1, 4.9, 6.2], "optB88-vdW": [-0.31, 0.93, 3.7, 5.5, 6.7], "RPBE": [-0.38, 0.82, 4.9, 6.4, 7.5], "bonds_at_the_saddle": "C–H 1.50 Å", "log10_prefactor": 13.6}, {"step": "CHC* + H* → C2H2*", "times": "3/2", "rev-vdW-DF2": [-0.31, 0.96, 3.9, 5.7, 6.9], "r²SCAN+rVV10": [-0.24, 1.09, 2.5, 4.5, 6.0], "optB88-vdW": [-0.33, 0.98, 3.7, 5.5, 6.8], "RPBE": [-0.37, 0.88, 4.7, 6.3, 7.5], "bonds_at_the_saddle": "C–H 1.53 Å", "log10_prefactor": 14.1}, {"step": "C2H2* → 2 CH*", "times": "3/2", "rev-vdW-DF2": [-0.08, 1.3, -0.2, 2.2, 3.8], "r²SCAN+rVV10": [-0.22, 1.3, -0.1, 2.2, 3.9], "optB88-vdW": [-0.03, 1.3, -0.2, 2.2, 3.8], "RPBE": [-0.1, 1.32, -0.3, 2.0, 3.7], "bonds_at_the_saddle": "C–C 2.08 Å", "log10_prefactor": 13.6}, {"step": "C* + H* → CH*", "times": "3", "rev-vdW-DF2": [0.02, 0.97, 2.9, 4.8, 6.0], "r²SCAN+rVV10": [0.11, 1.08, 1.9, 3.9, 5.3], "optB88-vdW": [-0.02, 0.98, 2.9, 4.7, 6.0], "RPBE": [-0.03, 0.98, 2.9, 4.7, 6.0], "bonds_at_the_saddle": "C–H 1.61 Å", "log10_prefactor": 13.3}, {"step": "CH* + H* → CH2*", "times": "6", "rev-vdW-DF2": [0.67, 0.87, 3.7, 5.4, 6.5], "r²SCAN+rVV10": [0.82, 0.99, 2.4, 4.3, 5.6], "optB88-vdW": [0.6, 0.87, 3.8, 5.4, 6.6], "RPBE": [0.61, 0.85, 3.9, 5.6, 6.7], "bonds_at_the_saddle": "C–H 1.40 Å", "log10_prefactor": 13.1}, {"step": "CH2* + H* → CH3*", "times": "6", "rev-vdW-DF2": [0.27, 0.57, 6.8, 8.0, 8.7], "r²SCAN+rVV10": [0.37, 0.68, 5.6, 7.0, 7.9], "optB88-vdW": [0.24, 0.57, 6.8, 8.0, 8.7], "RPBE": [0.24, 0.55, 7.0, 8.1, 8.9], "bonds_at_the_saddle": "C–H 1.59 Å", "log10_prefactor": 13.0}, {"step": "CH3* + H* → CH4*", "times": "6", "rev-vdW-DF2": [0.2, 0.79, 5.4, 7.0, 8.2], "r²SCAN+rVV10": [0.37, 0.97, 3.5, 5.5, 6.8], "optB88-vdW": [0.04, 0.73, 6.1, 7.6, 8.7], "RPBE": [-0.13, 0.62, 7.3, 8.6, 9.5], "bonds_at_the_saddle": "C–H 1.55 Å", "log10_prefactor": 14.0}, {"step": "CH4* → CH4(g)", "times": "6", "rev-vdW-DF2": [0.2, 0.2, 11.3, 11.5, 11.6], "r²SCAN+rVV10": [0.25, 0.25, 10.7, 11.0, 11.2], "optB88-vdW": [0.22, 0.22, 11.0, 11.3, 11.4], "RPBE": [-0.13, 0.0, 13.0, 13.1, 13.1], "log10_prefactor": 13.2}]}]}, "competing_reactions": {"fastest_steps_of_each_reactant_and_ligand": {"Ru(acac)2(CO)2*": [{"step": "Ru(acac)2(CO)2* → Ru(CH3C(O)CHC(CH2)O)(acac)(CO)2* + H*", "values": "as above"}, {"step": "Ru(acac)2(CO)2* → Ru(acac)2(CO)* + CO*", "rev-vdW-DF2": [-1.42, 0.45, 8.2, 9.2, 9.9], "r²SCAN+rVV10": [-1.41, 0.51, 7.6, 8.7, 9.5], "optB88-vdW": [-1.36, 0.38, 9.0, 9.9, 10.5], "RPBE": [-1.05, 0.1, 11.9, 12.3, 12.5], "bonds_at_the_saddle": "Ru–C 2.77 Å", "log10_prefactor": 13.2}, {"step": "Ru(acac)2(CO)2* → Ru(acac)(CO)2* + acac*", "note": "Its top is the highest of several saddles.", "rev-vdW-DF2": [-1.62, 0.67, 6.0, 7.3, 8.2], "r²SCAN+rVV10": [-1.44, 0.8, 4.6, 6.2, 7.2], "optB88-vdW": [-1.52, 0.73, 5.3, 6.7, 7.7], "RPBE": [-1.4, 0.59, 6.9, 8.0, 8.8], "bonds_at_the_saddle": "Ru–O 2.59 Å", "log10_prefactor": 13.2}, {"step": "Ru(acac)2(CO)2* → Ru(acac)2(CO)2(g)", "rev-vdW-DF2": [3.11, 3.11, -11.7, -5.8, -1.6], "r²SCAN+rVV10": [3.69, 3.69, -17.9, -10.9, -6.0], "optB88-vdW": [3.01, 3.01, -10.6, -4.9, -0.9], "RPBE": [-0.2, 0.0, 13.0, 13.1, 13.1], "log10_prefactor": 21.6}], "AlCl3*": [{"step": "AlCl3* → AlCl2* + Cl*, with no saddle by assumption", "note": "Many starts of AlCl3* fell apart as they relaxed on the learned potential PET-MAD, so the simulation lets it split and rejoin with no saddle, beside any path that has one. DFT didn't test that.", "reaction_energy_eV": {"rev-vdW-DF2": 0.0, "r²SCAN+rVV10": 0.04, "optB88-vdW": 0.06, "RPBE": 0.02}}, {"step": "AlCl3* → AlCl2* + Cl*", "rev-vdW-DF2": [0.0, 0.11, 11.6, 11.8, 11.9], "r²SCAN+rVV10": [0.04, 0.11, 11.6, 11.8, 12.0], "optB88-vdW": [0.06, 0.12, 11.4, 11.7, 11.8], "RPBE": [0.02, 0.17, 10.9, 11.2, 11.5], "bonds_at_the_saddle": "Al–Cl 2.43 Å", "log10_prefactor": 12.8}, {"step": "AlCl3* → AlCl3(g)", "rev-vdW-DF2": [2.3, 2.3, -7.3, -3.2, -0.4], "r²SCAN+rVV10": [2.6, 2.6, -10.5, -5.9, -2.7], "optB88-vdW": [2.28, 2.28, -7.1, -3.1, -0.3], "RPBE": [1.22, 1.22, 4.2, 6.3, 7.7], "log10_prefactor": 17.0}], "H2*": [{"step": "H2* → 2 H*", "rev-vdW-DF2": [-0.52, 0.02, 13.0, 13.1, 13.1], "r²SCAN+rVV10": [-0.66, 0.01, 13.0, 13.1, 13.1], "optB88-vdW": [-0.5, 0.03, 13.0, 13.1, 13.1], "RPBE": [-0.49, 0.02, 13.0, 13.1, 13.1], "bonds_at_the_saddle": "H–H 1.18 Å", "log10_prefactor": 13.2}, {"step": "H2* → H2(g)", "values": "as above"}], "acac*": [{"step": "acac* → CH3C(O)CHC(CH2)O* + H*", "rev-vdW-DF2": [-0.18, 0.48, 8.9, 9.6, 10.1], "r²SCAN+rVV10": [-0.32, 0.3, 10.8, 11.2, 11.4], "optB88-vdW": [-0.11, 0.57, 7.9, 8.8, 9.4], "RPBE": [-0.02, 0.64, 7.1, 8.1, 8.8], "bonds_at_the_saddle": "C–H 1.52 Å", "log10_prefactor": 13.8}, {"step": "acac* → CH3CCHC(CH3)O* + O*", "rev-vdW-DF2": [-0.51, 0.51, 8.3, 9.1, 9.8], "r²SCAN+rVV10": [-0.71, 0.58, 7.5, 8.5, 9.2], "optB88-vdW": [-0.53, 0.45, 8.9, 9.6, 10.2], "RPBE": [-0.45, 0.55, 7.8, 8.8, 9.5], "bonds_at_the_saddle": "C–O 1.94 Å", "log10_prefactor": 13.6}, {"step": "acac* → CH3C(CH)O* + CH3CO*", "rev-vdW-DF2": [-0.35, 0.74, 6.1, 7.4, 8.3], "r²SCAN+rVV10": [-0.51, 0.77, 5.7, 7.1, 8.1], "optB88-vdW": [-0.3, 0.77, 5.8, 7.1, 8.1], "RPBE": [-0.47, 0.64, 7.1, 8.3, 9.1], "bonds_at_the_saddle": "C–C 1.81 Å", "log10_prefactor": 13.9}], "CO*": [{"step": "CO* → C* + O*", "rev-vdW-DF2": [-0.01, 1.72, -5.9, -2.8, -0.6], "r²SCAN+rVV10": [-0.24, 1.76, -6.2, -3.1, -0.8], "optB88-vdW": [0.01, 1.74, -6.1, -3.0, -0.8], "RPBE": [0.45, 2.13, -10.2, -6.3, -3.6], "bonds_at_the_saddle": "C–O 1.71 Å", "log10_prefactor": 12.4}, {"step": "CO* → CO(g)", "values": "as above"}]}, "the_precursor_alone": {"about": "One dose and purge of the precursor on the clean face at 400 °C, in rev-vdW-DF2's simulation.", "gases_given_off_less_taken_up_per_nm2": {"H2(g)": 15, "CO(g)": 13, "Ru(acac)2(CO)2(g)": -2.2, "CO2(g)": 0.11}, "left_on_each_nm2": {"CCCC*": 2.9, "C*": 1.2, "Al*": 0.15, "CCC*": 0.11}, "one_of_its_routes": "Ru(acac)2(CO)2(g) → Ru(s) + 3/2 CCCC* + 6 CO(g) + 7 H2(g)", "steps": [{"step": "Ru(acac)2(CO)2(g) → Ru(acac)2(CO)2*", "values": "as above"}, {"step": "Ru(acac)2(CO)2* → Ru(CH3C(O)CHC(CH2)O)(acac)(CO)2* + H*", "values": "as above"}, {"step": "Ru(CH3C(O)CHC(CH2)O)(acac)(CO)2* → Ru(acac)(CO)2* + CH3C(O)CHC(CH2)O*", "values": "as above"}, {"step": "Ru(acac)(CO)2* → Ru(acac)(CO)* + CO*", "values": "as above"}, {"step": "Ru(acac)(CO)* → Ru(acac)* + CO*", "values": "as above"}, {"step": "Ru(acac)* → Ru(CH3C(O)CHC(CH2)O)* + H*", "values": "as above"}, {"step": "Ru(CH3C(O)CHC(CH2)O)* → Ru* + CH3C(O)CHC(CH2)O*", "values": "as above"}, {"step": "CH3C(O)CHC(CH2)O* → CH2C(O)CHC(CH2)O* + H*", "times": "2", "values": "as above"}, {"step": "CH2C(O)CHC(CH2)O* → CH2C(O)CHC(CH)O* + H*", "times": "2", "values": "as above"}, {"step": "CH2C(O)CHC(CH)O* → CH2CCHC(CH)O* + O*", "times": "2", "values": "as above"}, {"step": "CH2CCHC(CH)O* → CH2CCHCO* + CH*", "times": "2", "values": "as above"}, {"step": "CH2CCHCO* → CHCCHCO* + H*", "times": "2", "values": "as above"}, {"step": "CHCCHCO* → CHCCH* + CO*", "times": "2", "values": "as above"}, {"step": "CHCCH* → CHCC* + H*", "times": "2", "values": "as above"}, {"step": "CHCC* → CCC* + H*", "times": "2", "values": "as above"}, {"step": "CCC* → C2* + C*", "times": "1/2", "values": "as above"}, {"step": "C2* → 2 C*", "times": "1/2", "values": "as above"}, {"step": "CH* → C* + H*", "times": "2", "values": "as above"}, {"step": "CCC* + C* → CCCC*", "times": "3/2", "values": "as above"}, {"step": "C* + O* → CO*", "times": "2", "values": "as above"}, {"step": "CO* → CO(g)", "times": "6", "values": "as above"}, {"step": "2 H* → H2*, with no saddle by assumption", "times": "7", "values": "as above"}, {"step": "H2* → H2(g)", "times": "7", "values": "as above"}, {"step": "Ru* → Ru(s)", "values": "as above"}]}, "by_thermodynamics": {"about": "Each reactant's most favourable overall reaction by itself or with the film, whatever its rate, among the calculated solids and this network's gases, by rev-vdW-DF2's free energy at 300 °C.", "Ru(acac)2(CO)2": {"reaction": "4 RuAl(s) + Ru(acac)2(CO)2(g) → 2 Al2O3(s) + 5 Ru(s) + 17/2 C(s) + 7/2 CH4(g)", "electronic energy, and free energy at 200, 300 and 400 °C with each gas at 1 bar, in eV": {"rev-vdW-DF2": [-18.55, -19.09, -19.15, -19.19], "r²SCAN+rVV10": [-19.54, -20.08, -20.14, -20.18], "optB88-vdW": [-19.44, -19.98, -20.04, -20.08], "RPBE": [-13.99, -14.53, -14.59, -14.63]}, "agreement": "The functionals agree on the sign at 300 °C, where they differ by up to 5.55 eV, or 30% of its mean size."}, "AlCl3": {"reaction": "AlCl3(g) → 1/2 [AlCl3]2(g)", "electronic energy, and free energy at 200, 300 and 400 °C with each gas at 1 bar, in eV": {"rev-vdW-DF2": [-0.63, -0.22, -0.14, -0.06], "r²SCAN+rVV10": [-0.72, -0.3, -0.23, -0.15], "optB88-vdW": [-0.65, -0.24, -0.16, -0.08], "RPBE": [-0.46, -0.05, 0.03, 0.11]}, "agreement": "The functionals disagree on the sign at 300 °C, where they differ by up to 0.26 eV, or 186% of its mean size."}, "H2": "none"}, "decomposition_in_the_gas": {"method": "Single points in Gaussian bases in our DFT code, on PBE0-D3(BJ) structures, for the single steps that a search with the learned potential OrbMol-v2 found likeliest. Saddles have transition-state theory's rates, and bonds that break without one a ceiling, from rejoining at every collision. The rates are for 10 Pa of the vapour in 100 Pa of N2, and are forward ones alone, so less is lost where the products rejoin. Surfaces, chains and routes of several steps aren't counted, and can be far faster. Against 5 measured rates of silanes' and aluminium alkyls' eliminations at high pressure, the rates were off by a mean factor of 18.1 in ωB97M-V, 19.8 in PBE0-D3(BJ) and 86.0 in r²SCAN-D4. As free-energy barriers, in ωB97M-V, 8 differences between them of over 0.2 eV (0.68 on average) were 29% off, and 100% had the right sign. So ωB97M-V missed our pass mark (tenfold, with differences under 50% off and 85% right in sign). No transition metal's rate was checked, nor the slowing at low pressure. These rates aren't in the simulation.", "Ru(acac)2(CO)2": {"fastest_at_400_°C": "Ru(acac)2(CO)2 → Ru(acac)2(CO) + CO", "log10 of a ceiling on the calculated channels' forward rate per second at 200, 300 and 400 °C": {"ωB97M-V": [0.8, 3.8, 5.8], "PBE0-D3(BJ)": [-1.2, 2.2, 4.5], "r²SCAN-D4": [-3.8, 0.0, 2.6], "ωB97M(2)": [-1.1, 2.2, 4.6], "CCSD(T)": [-0.4, 2.8, 5.1]}}, "AlCl3": {"fastest_at_400_°C": "AlCl3 → AlCl2 + Cl", "log10 of a ceiling on the calculated channels' forward rate per second at 200, 300 and 400 °C": {"ωB97M-V": [-40.4, -30.4, -24.0], "PBE0-D3(BJ)": [-38.6, -28.8, -22.6], "r²SCAN-D4": [-38.8, -29.1, -22.9], "ωB97M(2)": [-39.3, -29.6, -23.4], "CCSD(T)": [-39.3, -29.6, -23.4]}, "notes_on_the_results": {"doubts": ["The splitting of Al2Cl6 isn't counted as decomposition. In ωB97M-V, 0.134% of the formula units in 10 Pa are single AlCl3 at 100 °C, and 99.8% at 400 °C. The total lacks their reactions with each other, and the oligomers' own channels."]}}, "H2": {"fastest_at_400_°C": "H2 → 2 H", "log10 of a ceiling on the calculated channels' forward rate per second at 200, 300 and 400 °C": {"ωB97M-V": [-39.8, -31.6, -25.8], "PBE0-D3(BJ)": [-38.0, -30.1, -24.5], "r²SCAN-D4": [-39.4, -31.3, -25.6], "ωB97M(2)": [-39.8, -31.6, -25.8], "CCSD(T)": [-40.2, -31.9, -26.1]}}}}, "simulated_growth": {"about": "Simulated every 25 °C. Growth is the metal's atoms a nm² in the last cycle, and counts from 0.15. It's unlimited, as in chemical vapour deposition, if it's over 30 or if a dose of the precursor by itself still deposits over a quarter as much after 200 to 1,900 s of it, on the shared steps, which lack any traps or routes that this cycle's add. That deposit may then still be changing, by tenfold or more. What one reactant deposits otherwise is named at about that share, and etching is a net loss of the metal. Such rates assume an endless supply of gas. Self-limited growth needn't be saturated, since the cycle may clear the residues that stop a reactant by itself. A window is where growth is self-limited, the metal's share of the deposit is within 9 at.% of the film's, the precursor doesn't go on depositing with its residues, and no foreign solid is named. One is named only if it's favoured at the end of every dose (in unlimited growth, of the precursor's), among the elements and the incomplete set of compounds, nearly all binary, that were calculated. The face also has to hold over one atom a nm² of each of its foreign elements, even if only in whole ligands, so a solid may be favoured within a window too. Of several, the one that gains most for each of its atoms is named, though another may be more stable. Wherever growth passed those tests as self-limited, up to five cycles were also run with the precursor's dose 100 times as long, and likewise with that of any co-reactant with Al or Zn. The precursor's part of a deposit is its metal, and that co-reactant's is all the rest. Unless that part was then under 4.5 atoms a nm², or under 7.5 times the usual growth, whole runs followed with the dose 10 and 100 times as long, and one that swings gives its mean. A rise from one length to the next is steep if each usual dose's length adds over 0.15 atoms a nm², and over a quarter of the usual growth. Growth doesn't count as self-limited where that part passes 45 atoms a nm² (80 for the precursor on a metal, with a co-reactant of Si or B, or with one of Al or Zn where the precursor alone deposits under 0.15) with or after a steep rise, even if it then levels off. Where the hundredfold dose gave under 45, but over 13.5 and over 22.5 times the usual growth, a dose 1,000 times as long was run too, which counts only if its own rise is steep. All those runs start from the clean face, which a longer dose can poison sooner, so a rise can be missed. The amounts are given up to 400 °C, and not for the further runs. All four functionals put every checked deposition from a halide, a carbonyl or RuO4 too far uphill, by about half of its enthalpy's mean size, so a lack of growth, or etching, may be false even where they agree.", "doubt": "The precursor's carbon has no sink in the model's main runs, so any that stays shuts the face, and limits the growth by assumption. A lack of deposition by the precursor alone, or a window's upper end, is therefore no sign that it's stable. In the other limit, if its carbon can also become graphite with no barrier, which may be too easy, the precursor alone first goes on depositing at 450 °C in rev-vdW-DF2. Only bare C atoms and chains become graphite, so any other fragments can jam the face, and delay that by over 100 K.", "rev-vdW-DF2": {"outcomes": {"50 to 250 °C": "no growth of RuAl, with solid Al2O3 favoured", "275 °C": "self-limited growth, off the film's composition, with solid Al2O3 favoured", "300 to 450 °C": "self-limited growth, off the film's composition", "475 °C": "self-limited growth, off the film's composition; a dose converts or removes nearly all of the main solid within reach, so the amounts may depend on that assumed depth", "500 to 650 °C": "self-limited growth, off the film's composition"}, "°C": [100, 150, 200, 250, 300, 350, 400], "Ru in a cycle": [0, 0.0087, 0.02, 0.11, 1.7, 1.8, 2.2], "Al in a cycle": [0, 0, -0.0057, -0.011, 0.16, 0.24, 0.86], "Ru from the precursor alone, with no sink for its carbon": [0, 0, 0.0056, 0, 0.0059, 0.012, 0], "Ru from the precursor alone, if its residues can form solids, and its carbon graphite, with no barrier": [0, 0, 0.018, 0, 0, 0, 0], "C left in broken ligands by its first dose": [10, 8.5, 7.5, 7.8, 12, 10, 13], "at_250_°C_where_the_cycles_give_no_growth": {"left_on_each_nm2": {"AlCl*": 6.1, "CCCC*": 2.7, "O*": 1.7, "Cl*": 1.4}}}, "r²SCAN+rVV10": {"outcomes": {"50 to 225 °C": "no growth of RuAl, with solid Al2O3 favoured", "250 °C": "no growth of RuAl; a dose converts or removes nearly all of the main solid within reach, so the amounts may depend on that assumed depth", "275 °C": "no growth of RuAl, with solid Al2O3 favoured; a dose converts or removes nearly all of the main solid within reach, so the amounts may depend on that assumed depth", "300 to 350 °C": "self-limited growth, off the film's composition, with solid Al2O3 favoured", "375 to 650 °C": "self-limited growth, off the film's composition"}, "°C": [100, 150, 200, 250, 300, 350, 400], "Ru in a cycle": [0, 0, 0.0064, 0.011, 0.69, 1.7, 1.9], "Al in a cycle": [0, 0, 0, 0, 0.095, 0.29, 0.52], "Ru from the precursor alone, with no sink for its carbon": [0, 0, 0, 0, 0, 0, 0], "Ru from the precursor alone, if its residues can form solids, and its carbon graphite, with no barrier": [0, 0, 0, 0.018, 0, 0, 0], "C left in broken ligands by its first dose": [11, 9.8, 7.7, 7.1, 9.8, 12, 11], "at_275_°C_where_the_cycles_give_no_growth": {"left_on_each_nm2": {"Cl*": 5.4, "CCCC*": 2.9, "AlCl*": 1.5, "O*": 1.2}, "most_limiting_step": "CH3CHCH2* → CH3CHCH2(g), in the dose and purge of H2. Its barrier on the bare face is 1.55 eV. Made ten times faster both ways, it raises the growth a few cycles later from 0.078 to 0.14, the most of 32 tried that pile up no residue. Over the last 20 of 200 more cycles the mean growth is 0.15 with that haste, and 0.078 without."}}, "optB88-vdW": {"outcomes": {"50 to 225 °C": "no growth of RuAl, with solid Al2O3 favoured", "250 to 300 °C": "self-limited growth, off the film's composition, with solid Al2O3 favoured", "325 to 400 °C": "self-limited growth, off the film's composition", "425 °C": "self-limited growth, off the film's composition, with solid C favoured", "450 °C": "self-limited growth, off the film's composition, with solid C favoured; a dose converts or removes nearly all of the main solid within reach, so the amounts may depend on that assumed depth", "475 to 650 °C": "self-limited growth, off the film's composition, with solid C favoured"}, "°C": [100, 150, 200, 250, 300, 350, 400], "Ru in a cycle": [0, 0.0089, 0.015, 0.18, 1.7, 1.8, 2.1], "Al in a cycle": [0, 0, 0, 0, 0.041, 0.12, 0.7], "Ru from the precursor alone, with no sink for its carbon": [0, 0, 0, 0, 0, 0, 0], "Ru from the precursor alone, if its residues can form solids, and its carbon graphite, with no barrier": [0, 0, 0.018, 0, 0, 0, 0], "still_changing_in_the_last_cycle": "250 °C", "C left in broken ligands by its first dose": [9.7, 8.3, 8.0, 9.1, 12, 10, 12], "at_225_°C_where_the_cycles_give_no_growth": {"left_on_each_nm2": {"AlCl*": 7.2, "O*": 5.7, "CCCC*": 1.9, "Cl*": 0.45}, "most_limiting_step": "C* + O* → CO*, in the dose and purge of Ru(acac)2(CO)2. Its barrier on the bare face is 1.74 eV. Made ten times faster both ways, it raises the growth a few cycles later from 0.04 to 0.08, the most of 27 tried that pile up no residue. Over the last 20 of 200 more cycles the mean growth is 0.11 with that haste, and 0.042 without."}}, "RPBE": {"outcomes": {"50 to 650 °C": "no growth of RuAl"}, "°C": [100, 150, 200, 250, 300, 350, 400], "Ru in a cycle": [0, 0, 0, 0, 0, 0, 0], "Al in a cycle": [0, 0, 0, 0, 0, 0, -0.036], "Ru from the precursor alone, with no sink for its carbon": [0, 0, 0, 0, 0, 0, 0], "Ru from the precursor alone, if its residues can form solids, and its carbon graphite, with no barrier": [0, 0, 0, 0, 0, 0, 0], "still_changing_in_the_last_cycle": "425 to 450 °C", "where_the_film_loses_almost_only_Al,_which_can't_last": "400 °C", "C left in broken ligands by its first dose": [0, 0, 0, 0, 0, 0, 0], "at_400_°C_where_the_cycles_give_no_growth": {"left_on_each_nm2": {}, "most_limiting_step": "None was found within a few cycles, but making Ru(acac)2(CO)2* → Ru(CH3C(O)CHC(CH2)O)(acac)(CO)2* + H* ten times faster both ways helps later. Over the last 20 of 200 more cycles the mean growth is 6.7e-06 with that haste, and 2.4e-06 without. No other step was followed so long."}}, "rev-vdW-DF2, if every adsorbate crowds every other": {"50 to 225 °C": "no growth of RuAl, with solid Al2O3 favoured", "250 to 300 °C": "self-limited growth, off the film's composition, with solid C favoured", "325 to 400 °C": "self-limited growth, off the film's composition", "425 to 450 °C": "self-limited growth, off the film's composition, with solid C favoured", "475 to 650 °C": "self-limited growth, off the film's composition"}, "rev-vdW-DF2, if a metal atom can join or leave the film with one halogen, as at a kink": {"50 to 250 °C": "no growth of RuAl, with solid Al2O3 favoured", "275 °C": "self-limited growth, off the film's composition, with solid Al2O3 favoured", "300 to 450 °C": "self-limited growth, off the film's composition", "475 °C": "self-limited growth, off the film's composition; a dose converts or removes nearly all of the main solid within reach, so the amounts may depend on that assumed depth", "500 to 650 °C": "self-limited growth, off the film's composition"}}, "one_simulated_cycle": {"about": "Cycle 45 of rev-vdW-DF2's simulation at 350 °C, on each nm². Only the largest amounts are given.", "doses": [{"dose": "Ru(acac)2(CO)2", "gases_given_off_less_taken_up": {"H2(g)": 12, "CO(g)": 10, "Ru(acac)2(CO)2(g)": -1.8, "CO2(g)": 0.085, "Al(acac)Cl2(g)": 0.04}, "left_after_its_purge": {"AlCl*": 4.3, "CCCC*": 2.6, "Cl*": 1.9, "C*": 1.5, "Al*": 0.087, "CCC*": 0.078}, "change_in_solids": {"Ru(s)": 1.8, "RuAl(s)": 0.032}}, {"dose": "AlCl3", "gases_given_off_less_taken_up": {"AlCl3(g)": -0.26, "CO(g)": 0.021, "[AlCl3]2(g)": -0.015}, "left_after_its_purge": {"AlCl*": 5.1, "CCCC*": 2.6, "Cl*": 2.0, "C*": 1.5, "Al*": 0.085, "CCC*": 0.074}, "change_in_solids": {"Ru(s)": 0.49, "RuAl(s)": -0.49}}, {"dose": "H2", "gases_given_off_less_taken_up": {"H2(g)": -18, "CH4(g)": 6.3, "C2H4(g)": 1.7, "HCl(g)": 0.77, "CH3CHCH2(g)": 0.32}, "left_after_its_purge": {"AlCl*": 4.4, "Cl*": 2.0, "C*": 1.2, "Al*": 0.088}, "change_in_solids": {"Ru(s)": -0.7, "RuAl(s)": 0.7}}]}, "simulated_window_up_to_400_°C": {"rev-vdW-DF2": "none", "r²SCAN+rVV10": "none", "optB88-vdW": "none", "RPBE": "none", "agreement": "No functional has one.", "rev-vdW-DF2, if every adsorbate crowds every other": "none", "rev-vdW-DF2, if a metal atom can join or leave the film with one halogen, as at a kink": "none", "self-limited growth, without the window's other conditions": {"rev-vdW-DF2": "275 to 400 °C", "r²SCAN+rVV10": "300 to 400 °C", "optB88-vdW": "250 to 400 °C", "RPBE": "none"}}}